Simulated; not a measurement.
{"formula": "Ti2SiSb3", "space_group": "P-4m2", "property": "relaxed structure and formation energy", "method": {"name": "r²SCAN", "program": "dft", "known_error": "On compounds other than oxides and halides in our tests, it missed measured formation enthalpies by 0.06 eV per atom and volumes by 1.6% on average. Its competing phases and elements may have used any of our builds. Put on one zero, their energies agreed within 0.13 meV per atom in nine of ten, but about one magnetic run in fifty ended in another state."}, "notes": ["A learned potential took the relaxation's first steps, and DFT finished it. No distortion of lower symmetry was looked for, except any that an order of spins or orbitals brings, so the crystal may be unstable against one.", "The values with spin–orbit coupling rest on a further run, with no atom moved. All the others leave it out.", "The hull is built from a list of measured and predicted phases of these elements, in the same method. Most of those were relaxed by a learned potential and then loosely by DFT, which in a few left the potential's cell as it was.", "In our tests the cohesive energies of 22 transition metals missed by 0.4 eV per atom on average, and a compound carries its elements' errors in proportion.", "The states at the Fermi level are averaged over about 0.1 eV.", "A label such as Sb1 counts that element's sites, in the structure's order.", "The formation energy is relative to ω-Ti (lower in r²SCAN than its usual form), diamond Si and rhombohedral Sb.", "Our list of phases has no other structure of this formula, so none was compared."], "values": {"formation_energy_eV_per_atom": -0.39, "energy_above_hull_meV_per_atom": 84, "cohesive_energy_eV_per_atom": 4.0, "band_gap_eV": 0.0, "states_at_fermi_level_per_eV_per_atom": 0.35, "unenhanced_sommerfeld_coefficient_mJ_per_K2_per_mol_of_atoms": 0.84, "density_g_per_cm3": 6.82, "volume_Å3_per_atom": 19.84, "magnetic_order": "none", "formation_energy_with_spin_orbit_eV_per_atom": -0.388, "band_gap_with_spin_orbit_eV": 0.0, "states_at_fermi_level_with_spin_orbit_per_eV_per_atom": 0.36, "dimensions_of_bonding": 3, "is_polar": false, "nearest_neighbours_Å": {"Si–Sb": 2.69, "Ti–Sb": 2.81, "Ti–Si": 2.81}, "neighbours": {"Ti": "2 Si at 2.81 Å and 7 Sb (2 at 2.81, 4 at 2.91 and 1 at 3.00 Å)", "Si": "4 Sb at 2.69 Å and 4 Ti at 2.81 Å", "Sb1": "4 Si at 2.69 Å and 4 Ti at 2.81 Å", "Sb2": "5 Ti (4 at 2.91 and 1 at 3.00 Å) and 4 Sb at 3.28 Å"}, "shortest_distances_of_other_pairs_Å": {"Ti–Ti": 3.8, "Si–Si": 3.8}, "lowest_mixture_of_other_formulas": [{"formula": "TiSb2", "space_group": "I4/mcm", "share_of_atoms": 0.5, "formation_energy_eV_per_atom": -0.417, "structure_is_from": "the Materials Project"}, {"formula": "TiSi", "space_group": "Pnma", "share_of_atoms": 0.333, "formation_energy_eV_per_atom": -0.796, "structure_is_from": "the Materials Project"}, {"formula": "Sb", "share_of_atoms": 0.167}], "energy_above_that_mixture_meV_per_atom": 84}, "structure": {"cell": {"a": 3.799, "c": 8.248}, "sites": [["Ti", "2g", 0, 0.5, 0.2509], ["Si", "1a", 0, 0, 0], ["Sb", "1b", 0.5, 0.5, 0], ["Sb", "2g", 0, 0.5, 0.6143]], "relaxed_in": "r²SCAN", "before_relaxation": {"source": "a guess, made by putting other elements into a structure that a learned potential had relaxed, and scaling its cell", "space_group": "P-4m2", "cell": {"a": 3.751, "c": 8.405}, "sites": [["Ti", "2g", 0, 0.5, 0.2547], ["Si", "1a", 0, 0, 0], ["Sb", "1b", 0.5, 0.5, 0], ["Sb", "2g", 0, 0.5, 0.61]]}}, "notes_on_the_results": {"notes": ["No lower state came from starting with parallel or opposed spins."]}, "run_times": {"relaxation_and_ground_state": ["The learned potential PET-MAD, first guess at the structure, which DFT may not use (6 atoms): 14 s on 4 vCPUs (AMD EPYC).", "r²SCAN single point, 13 runs: from 6 s (6 atoms, 294 k-points, light settings) to 21 s (12 atoms, 150 k-points, spin-polarised, light settings) on 4 vCPUs (AMD EPYC), summing to 2.9 min.", "r²SCAN single point (12 atoms, 192 k-points, spin-polarised, light settings): 8 s on 16 vCPUs (AMD EPYC).", "r²SCAN relaxation (6 atoms, 294 k-points, 6 steps): 15 s on 4 vCPUs (AMD EPYC).", "r²SCAN single point with band energies (6 atoms, 384 k-points, bands at 186 k-points): 17 s on 4 vCPUs (AMD EPYC).", "r²SCAN single point with density of states (6 atoms, 144 k-points, 1,152-point k-mesh for the density of states): 13 s on 4 vCPUs (AMD EPYC).", "r²SCAN+SOC single point with density of states (6 atoms, 144 k-points, 1,152-point k-mesh for the density of states): 13 s on 16 vCPUs (AMD EPYC).", "Together these used 21 vCPU-minutes."]}}